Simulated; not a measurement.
{"formula": "La4N2S3", "space_group": "Pnnm", "property": "infrared spectrum", "method": {"name": "r²SCAN, from the harmonic vibrations at Γ and the Born charges", "program": "dft", "known_error": "In our tests of r²SCAN on 200 measured infrared and Raman lines of 41 crystals, half of the frequencies were within 1.6% and nine in ten within 7%, soft ones worst, but no intensity was compared with a measurement."}, "notes": ["By symmetry, the optical modes are 8Ag + 8B1g + 4B2g + 4B3g, seen in Raman spectra alone; 4B1u + 9B2u + 9B3u, seen in infrared spectra alone; and 5Au, seen in neither.", "The lines are at their harmonic, transverse frequencies. Stability away from Γ wasn't calculated. Intensities are areas, averaged over directions and for a mole of the formula as it's written. A relative one has the largest as 100, and is null where symmetry forbids the line. Brackets give the direction of the field that is absorbed. Only the main shares of the kinetic energy are given. A line with no motion named may still stretch bonds.", "The remaining notes are on the crystal's structure and ground state.", "The gap in r²SCAN is typically 20 to 30% too narrow, by our tests."], "structure": {"cell": {"a": 6.719, "b": 15.664, "c": 4.087}, "sites": [["La", "4g", 0.2197, 0.4349, 0], ["La", "4g", 0.2713, 0.1555, 0], ["N", "4g", 0.1271, 0.5831, 0], ["S", "2a", 0, 0, 0], ["S", "4g", 0.2892, 0.7985, 0]], "relaxed_in": "r²SCAN", "starting_structure": "a calculated one from the Materials Project"}, "values": {"infrared_active_lines": 22, "strongest_line_cm-1": 284, "its_intensity_km_per_mol": 2284, "total_intensity_km_per_mol": 9330, "highest_polar_longitudinal_frequency_cm-1": 535, "lines": [{"frequency_cm-1": 37, "symmetry": "B2u (∥ b)", "relative_intensity": 0, "raman_active": false, "kinetic_energy": "La 89%"}, {"frequency_cm-1": 56, "symmetry": "Au", "relative_intensity": null, "raman_active": false, "kinetic_energy": "La 89%"}, {"frequency_cm-1": 64, "symmetry": "B2g", "relative_intensity": null, "raman_active": true, "kinetic_energy": "La 89%"}, {"frequency_cm-1": 68, "symmetry": "Ag", "relative_intensity": null, "raman_active": true, "kinetic_energy": "La 84%"}, {"frequency_cm-1": 80, "symmetry": "B3g", "relative_intensity": null, "raman_active": true, "kinetic_energy": "La 99%"}, {"frequency_cm-1": 82, "symmetry": "B1g", "relative_intensity": null, "raman_active": true, "kinetic_energy": "La 99%"}, {"frequency_cm-1": 88, "symmetry": "B3u (∥ a)", "relative_intensity": 0, "raman_active": false, "kinetic_energy": "La 74%, S 23%"}, {"frequency_cm-1": 98, "symmetry": "Au", "relative_intensity": null, "raman_active": false, "kinetic_energy": "La 91%"}, {"frequency_cm-1": 103, "symmetry": "B1u (∥ c)", "relative_intensity": 11, "raman_active": false, "kinetic_energy": "La 95%"}, {"frequency_cm-1": 105, "symmetry": "Ag", "relative_intensity": null, "raman_active": true, "kinetic_energy": "La 93%"}, {"frequency_cm-1": 108, "symmetry": "B3g", "relative_intensity": null, "raman_active": true, "kinetic_energy": "La 89%"}, {"frequency_cm-1": 111, "symmetry": "B2g", "relative_intensity": null, "raman_active": true, "kinetic_energy": "La 92%"}, {"frequency_cm-1": 113, "symmetry": "B3u (∥ a)", "relative_intensity": 13, "raman_active": false, "kinetic_energy": "S 54%, La 44%"}, {"frequency_cm-1": 115, "symmetry": "B2u (∥ b)", "relative_intensity": 0, "raman_active": false, "kinetic_energy": "La 89%"}, {"frequency_cm-1": 117, "symmetry": "B3u (∥ a)", "relative_intensity": 0, "raman_active": false, "kinetic_energy": "La 84%"}, {"frequency_cm-1": 121, "symmetry": "Ag", "relative_intensity": null, "raman_active": true, "kinetic_energy": "S 81%, La 19%"}, {"frequency_cm-1": 121, "symmetry": "B1g", "relative_intensity": null, "raman_active": true, "kinetic_energy": "La 88%"}, {"frequency_cm-1": 141, "symmetry": "B1g", "relative_intensity": null, "raman_active": true, "kinetic_energy": "La 92%"}, {"frequency_cm-1": 158, "symmetry": "B2u (∥ b)", "relative_intensity": 0, "raman_active": false, "kinetic_energy": "S 60%, La 39%"}, {"frequency_cm-1": 158, "symmetry": "B3u (∥ a)", "relative_intensity": 2, "raman_active": false, "kinetic_energy": "La 84%, S 16%"}, {"frequency_cm-1": 160, "symmetry": "B1g", "relative_intensity": null, "raman_active": true, "kinetic_energy": "S 83%, La 16%"}, {"frequency_cm-1": 161, "symmetry": "Ag", "relative_intensity": null, "raman_active": true, "kinetic_energy": "La 95%"}, {"frequency_cm-1": 178, "symmetry": "B2u (∥ b)", "relative_intensity": 0, "raman_active": false, "kinetic_energy": "La 64%, S 35%"}, {"frequency_cm-1": 198, "symmetry": "B1g", "relative_intensity": null, "raman_active": true, "kinetic_energy": "La 86%"}, {"frequency_cm-1": 198, "symmetry": "B2g", "relative_intensity": null, "raman_active": true, "kinetic_energy": "S 63%, N 19%, La 18%"}, {"frequency_cm-1": 198, "symmetry": "B2u (∥ b)", "relative_intensity": 19, "raman_active": false, "kinetic_energy": "S 84%, La 15%"}, {"frequency_cm-1": 201, "symmetry": "Ag", "relative_intensity": null, "raman_active": true, "kinetic_energy": "La 96%"}, {"frequency_cm-1": 204, "symmetry": "B3u (∥ a)", "relative_intensity": 16, "raman_active": false, "kinetic_energy": "S 86%"}, {"frequency_cm-1": 208, "symmetry": "B1u (∥ c)", "relative_intensity": 22, "raman_active": false, "kinetic_energy": "S 92%"}, {"frequency_cm-1": 211, "symmetry": "Au", "relative_intensity": null, "raman_active": false, "kinetic_energy": "S 93%"}, {"frequency_cm-1": 214, "symmetry": "B3u (∥ a)", "relative_intensity": 0, "raman_active": false, "kinetic_energy": "S 88%"}, {"frequency_cm-1": 215, "symmetry": "B2u (∥ b)", "relative_intensity": 41, "raman_active": false, "kinetic_energy": "S 86%"}, {"frequency_cm-1": 216, "symmetry": "B3g", "relative_intensity": null, "raman_active": true, "kinetic_energy": "S 88%"}, {"frequency_cm-1": 233, "symmetry": "Ag", "relative_intensity": null, "raman_active": true, "kinetic_energy": "S 89%"}, {"frequency_cm-1": 249, "symmetry": "Au", "relative_intensity": null, "raman_active": false, "kinetic_energy": "S 88%"}, {"frequency_cm-1": 249, "symmetry": "B1u (∥ c)", "relative_intensity": 17, "raman_active": false, "kinetic_energy": "S 87%"}, {"frequency_cm-1": 250, "symmetry": "B3g", "relative_intensity": null, "raman_active": true, "kinetic_energy": "N 98%", "motion": "stretches La–N"}, {"frequency_cm-1": 253, "symmetry": "B2u (∥ b)", "relative_intensity": 10, "raman_active": false, "kinetic_energy": "S 89%"}, {"frequency_cm-1": 254, "symmetry": "B3u (∥ a)", "relative_intensity": 22, "raman_active": false, "kinetic_energy": "S 91%"}, {"frequency_cm-1": 258, "symmetry": "B2g", "relative_intensity": null, "raman_active": true, "kinetic_energy": "N 79%, S 20%", "motion": "stretches La–N"}, {"frequency_cm-1": 284, "symmetry": "B1u (∥ c)", "relative_intensity": 100, "raman_active": false, "kinetic_energy": "N 95%", "motion": "stretches La–N"}, {"frequency_cm-1": 284, "symmetry": "Au", "relative_intensity": null, "raman_active": false, "kinetic_energy": "N 93%", "motion": "stretches La–N"}, {"frequency_cm-1": 295, "symmetry": "B1g", "relative_intensity": null, "raman_active": true, "kinetic_energy": "S 84%"}, {"frequency_cm-1": 379, "symmetry": "Ag", "relative_intensity": null, "raman_active": true, "kinetic_energy": "N 97%", "motion": "stretches La–N"}, {"frequency_cm-1": 380, "symmetry": "B1g", "relative_intensity": null, "raman_active": true, "kinetic_energy": "N 96%", "motion": "stretches La–N"}, {"frequency_cm-1": 416, "symmetry": "B2u (∥ b)", "relative_intensity": 58, "raman_active": false, "kinetic_energy": "N 88%", "motion": "stretches La–N"}, {"frequency_cm-1": 446, "symmetry": "B3u (∥ a)", "relative_intensity": 61, "raman_active": false, "kinetic_energy": "N 87%", "motion": "stretches La–N"}, {"frequency_cm-1": 475, "symmetry": "B2u (∥ b)", "relative_intensity": 9, "raman_active": false, "kinetic_energy": "N 91%", "motion": "stretches La–N"}, {"frequency_cm-1": 500, "symmetry": "Ag", "relative_intensity": null, "raman_active": true, "kinetic_energy": "N 96%", "motion": "stretches La–N"}, {"frequency_cm-1": 513, "symmetry": "B3u (∥ a)", "relative_intensity": 5, "raman_active": false, "kinetic_energy": "N 90%", "motion": "stretches La–N"}, {"frequency_cm-1": 514, "symmetry": "B1g", "relative_intensity": null, "raman_active": true, "kinetic_energy": "N 97%", "motion": "stretches La–N"}]}, "ground_state": {"method": "r²SCAN", "program": "dft", "energy_above_hull_meV_per_atom": 0, "magnetic_order": "none"}, "notes_on_the_results": {"notes": ["The Born charges, as means over directions and each element's atoms, are 3.83 for La, −3.85 for N and −2.54 for S."]}, "run_times": {"this_property": ["r²SCAN DFPT Γ-point phonons, permittivity and Born charges with their ground state (18 atoms, 32 k-points, 32-point k-mesh for the density and further k-points of its own for the field's response): 89 s on 16 vCPUs (AMD EPYC)."]}}